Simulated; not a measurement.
{"formula": "CaTe2O5", "space_group": "P2_1/c", "property": "point defect", "of": {"defect": "Ca on Te's site", "site": ["Te", "4e", 0.3492, 0.143, 0.4901]}, "method": {"name": "DD-RSH-CAM supercell at one k-point, with the atoms held where r²SCAN left them after a search in PBEsol, and corrected for its size", "program": "VASP 6.6.1, with our DFT code for the band gap and the permittivities, and pydefect 0.10.1 for the correction"}, "notes": ["VASP then ran DD-RSH-CAM on four of the defect's structures and on the perfect cell, with the atoms held. Those are the states that were stable in r²SCAN or might become so, and the hybrid hasn't tested any other charge. The valence-band top is the perfect cell's highest level, moved by r²SCAN's step from its k-point to the true top, and the gap of 6.2 eV is DD-RSH-CAM's by our DFT code. These values leave out spin–orbit coupling, which hardly changes the ground state's gap. DD-RSH-CAM's share of exact exchange falls from 100% at short range to 28% at long range, which is the inverse of the crystal's electronic permittivity, and is half way between at 0.4 Å.", "This Ca has no valence electron left to give once the defect's charge is −2, so at 0 the further holes are on the host's atoms. Only the nearest neighbours are listed, so longer bonds may be left out.", "In our tests on nine oxides of Zn, Cd or main-group metals, DD-RSH-CAM's gap was always wider than the measured one, by 0.7 eV on average. So this gap may be too wide, and levels may lie nearer one edge or both than is given.", "The remaining notes are on the crystal's structure and ground state.", "The gap in r²SCAN is typically 20 to 30% too narrow, by our tests."], "caution": "Some of these results are doubtful; see the notes after them.", "structure": {"cell": {"a": 9.469, "b": 5.735, "c": 11.093, "beta": 114.76}, "sites": [["Ca", "4e", 0.0221, 0.2012, 0.1396], ["Te", "4e", 0.2612, 0.6809, 0.2215], ["Te", "4e", 0.3492, 0.143, 0.4901], ["O", "4e", 0.1171, 0.6428, 0.5866], ["O", "4e", 0.1391, 0.511, 0.2855], ["O", "4e", 0.2043, 0.522, 0.8453], ["O", "4e", 0.2253, 0.0883, 0.5977], ["O", "4e", 0.4779, 0.6066, 0.0909]], "relaxed_in": "r²SCAN", "starting_structure": "a measured one from the Crystallography Open Database"}, "values": {"host_band_gap_eV": 6.19, "stable_charges": [0, -2], "further_charges_may_be_stable": true, "transition_levels": [{"charges": "0/-2", "above_valence_band_eV": 2.98, "below_conduction_band_eV": 3.21}]}, "ground_state": {"method": "r²SCAN", "program": "our DFT code", "energy_above_hull_meV_per_atom": 0, "magnetic_order": "none"}, "notes_on_the_results": {"notes": ["Charges from 0 to −2 were calculated, in a supercell of 64 atoms whose images lie 11.1 Å apart. There, at one mean-value k-point, away from Γ, VASP relaxed ten defect structures with PBEsol, and then, with r²SCAN, the best at each charge that the defect held. A relaxation stops, often at its first step in the second functional, once it is predicted to gain under 4 meV more in the first or 8 meV in the second, and that gain is counted. One that runs out of steps may have up to 50 meV left. The size correction (after Kumagai and Oba) uses a static permittivity of 8.5 to 19.4 by axis. Of two sites it is on the one that is lowest at a charge of −2, by 1.27 eV in PBEsol. Its other charges were started only there, and on another site its levels may differ.", "As the Fermi level rises through the gap, the defect's charge goes from 0 to −2. (0/−2) lies 2.98 eV above the valence-band top and 3.21 eV below the conduction-band bottom. It takes more than one electron at once (negative U), and there the charge −1 lies 0.31 eV higher. No positive state was found to be stable in the gap.", "Counting from the valence-band top, the study from r²SCAN's energies, in HSE06's gap of 4.7 eV, has (0/−1) unsettled at 1.80 eV; (−1/−2) at 2.04 eV. That puts (−1/−2) 2.68 eV below HSE06's conduction-band bottom. That study's energy at a charge of −1 isn't plain r²SCAN's, whose self-interaction tends to spread a carrier. The trapped hole's energy is taken from its orbital, as calculated in the same structure without that carrier.", "At a charge of −2, it has 5 O at 2.21 to 2.51 Å, where Te had 4 O at 1.87 to 2.18 Å, and lies 0.4 Å off the site. At a charge of 0, it has 4 O at 2.17 to 2.33 Å, where Te had 4 O at 1.87 to 2.18 Å (of which 1 O is now 4.07 Å away), and lies 0.8 Å off the site, and one O atom has moved 1.8 Å away from the defect's site.", "At a charge of −1, DD-RSH-CAM leaves a force of 1.4 eV/Å, net of any in the perfect cell, on an atom of a localised state that misses being stable by 0.31 eV, so that state might gain up to some tenths of an eV by relaxing. With self-interaction taken out, the study in r²SCAN traps a hole 2.04 eV from the valence-band top, at a charge of −1. Methods can differ by half an eV or more on such a carrier, even on one structure.", "No run was made at a positive charge, since the search stops where PBEsol shows no level of the defect's own for more holes, so such a state isn't ruled out."], "on_the_method": {"known_error": "This sort of defect wasn't checked systematically, but donors' levels deeper than 0.1 eV were 0.4 eV from measured ones on average, and anion vacancies' 0.2 eV."}}, "run_times": {"this_property": ["Our DFT code, r²SCAN DFPT permittivity and Born charges with their ground state (32 atoms, 16 k-points, further k-points of its own for the field's response): 33 s on 16 vCPUs (AMD EPYC).", "Our DFT code, RPA@r²SCAN dielectric matrix at one q-point with its ground state (32 atoms, 2 k-points, 2,282 empty bands, 100 eV screening cutoff): 6.0 min on 16 vCPUs (Intel Xeon).", "Our DFT code, DD-RSH-CAM single point (32 atoms, 12 k-points): 1.8 min on 16 vCPUs (Intel Xeon 6975P-C).", "Our DFT code, DD-RSH-CAM's screened stand-in single point with band energies (32 atoms, 12 k-points, bands at 1 k-point): 2.0 min on 16 vCPUs (AMD EPYC).", "Our DFT code, r²SCAN single point (32 atoms, 16 k-points): 23 s on 4 vCPUs (Intel Xeon 6975P-C).", "Our DFT code, HSE06 single point with band energies (32 atoms, 12 k-points, bands at 1 k-point): 3.1 min on 16 vCPUs (AMD EPYC).", "Our DFT code, r²SCAN single point with band energies (32 atoms, 45 k-points, bands at 4 k-points): 37 s on 16 vCPUs (Intel Xeon).", "Our DFT code, r²SCAN DFPT Γ-point phonons, permittivity and Born charges with their ground state (32 atoms, 16 k-points, further k-points of its own for the field's response): 2.4 min on 16 vCPUs (Intel Xeon).", "pydefect, finite-size charge corrections, 21 runs: 2 to 4 s each on 4 vCPUs, summing to 58 s.", "Its runs, timed or not, include those on the perfect crystal, and the semilocal search for the defect's structures."]}}